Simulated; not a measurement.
{"formula": "Ca2Rh3PdAs4", "space_group": "P-4m2", "property": "plasma frequency and Fermi velocity", "method": {"name": "r²SCAN", "program": "The DFT code and BoltzTraP2 26.3.1", "known_error": "In our tests on 28 metals, its plasma frequencies missed the measured ones by 13% in the median and were mostly too high, most of all in the magnets Fe and FeSn, at 1.7 and 2.6 times the measured."}, "notes": ["BoltzTraP2 interpolated the bands from 288 irreducible k-points. The sums over the Fermi surface are at 300 K, without spin–orbit coupling. The plasma frequency is Drude's, unscreened. All electrons are taken to have one mean free path λ, which isn't calculated. Correlations that make electrons heavier are left out."], "values": {"plasma_frequency_eV": 4.07, "rms_fermi_velocity_1e5_m_per_s": 4.38, "resistivity_times_mean_free_path_1e-16_ohm_m2": 14.2, "lowest_plasma_frequency_eV": 2.86, "highest_plasma_frequency_eV": 4.56, "resistivity_times_mean_free_path_along_best_axis_1e-16_ohm_m2": 11.2, "resistivity_times_mean_free_path_along_worst_axis_1e-16_ohm_m2": 30.9}, "structure": {"cell": {"a": 4.331, "c": 9.736}, "sites": [["Ca", "2g", 0, 0.5, 0.2571], ["Rh", "1a", 0, 0, 0], ["Rh", "2g", 0, 0.5, 0.6165], ["Pd", "1b", 0.5, 0.5, 0], ["As", "1c", 0.5, 0.5, 0.5], ["As", "1d", 0, 0, 0.5], ["As", "2g", 0, 0.5, 0.8653]], "relaxed_in": "r²SCAN", "starting_structure": "a calculated one from the Alexandria database"}, "ground_state": {"method": "r²SCAN", "program": "dft", "energy_above_hull_meV_per_atom": 63, "magnetic_order": "none"}, "notes_on_the_results": {"notes": ["The plasma frequency is 4.56 eV in the ab plane and 2.86 along c, with a root mean square of 4.07. On their own k-mesh, these sums have 0.60 states per eV and atom at the Fermi level.", "The resistivity times λ is 11.2 × 10⁻¹⁶ Ω m² in the ab plane and 30.9 along c, with a harmonic mean of 14.2."]}, "run_times": {"this_property": ["r²SCAN single point with band energies (10 atoms, 256 k-points, bands at 50 k-points): 24 s on 4 vCPUs (AMD EPYC).", "r²SCAN single point with band energies, 4 runs (10 atoms, 256 k-points): from 16 s (bands at 126 k-points) to 46 s (bands at 320 k-points) on 16 vCPUs (AMD EPYC), summing to 2.1 min.", "BoltzTraP2, band interpolation and Boltzmann transport, 3 runs (10 atoms, 7 bands): from 4 s (50 irreducible k-points) to 4 s (288 irreducible k-points) on 4 vCPUs (AMD EPYC), summing to 12 s.", "Together these used 36 vCPU-minutes."]}}